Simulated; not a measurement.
{"property": "adsorption energy", "adsorbate": "MeNH2", "adsorbate_name": "methylamine", "adsorbate_formula": "CH5N", "surface": "bare W(110)", "series": ["Adsorption of ammonia and the methylamines on bare W(110), changing the number of methyl groups", "Adsorption of ammonia and the primary amines, RNH2, on bare W(110), changing the group R", "Adsorption of MeNH2 on the close-packed faces of bare metals, changing the metal", "Adsorption of MeNH2 on the metals, nitrides and oxides that meet in selective deposition, changing the surface"], "definition": "The energy of the slab with one adsorbate, less those of the relaxed clean slab and the free adsorbate, so that a negative one means binding. It has no zero-point, thermal or spin–orbit term.", "method": "Plane-wave PAW DFT, with a dipole correction and Gaussian smearing of 0.2 eV, extrapolated to none. r²SCAN+rVV10 relaxed the slabs at a cutoff of 570 eV with a Γ-centred 3×3 mesh. rev-vdW-DF2, vdW-DF2 and RPBE each relaxed the lowest structure and its references again, with no search of its own (so a looser form may be lower in it) and with the slab scaled to its own lattice, at 510 eV (570 for vdW-DF2). The free adsorbate is in a box, at Γ with 0.01 eV of smearing. The DFT code's cutoffs are the middle of a smooth edge, and its single points have its search for lower electronic states. The slab's runs have no spin.", "slab": "The slab was cut from the bulk crystal, with 4 atomic layers. The lowest 2 are held at the bulk's places. Its cell has 64 W, and one adsorbate on one side, which is 0.88 per nm².", "search": "The learned potential PET-MAD with D3 and another learned potential proposed poses from 240 starts and 48 further moves. DFT took a few steps in 10 trials, and went on to relax 2. The search was for the whole molecule, and didn't look for its reactions, whose products may lie much lower. Starts were put in contact, so a barrier may lie between the gas and a structure here.", "known_errors": "Against 16 measured energies of NH₃ and small organic molecules on Cu, Ag, Au and Pt, r²SCAN+rVV10 failed our check. It missed them by 0.22 eV on average (31% of their mean), always binding too strongly, and changes between like cases by 0.22 eV (42%). The other methods' errors in the energies were 11% in rev-vdW-DF2, 34% in vdW-DF2 and 55% in RPBE (4 cases). Against the RPA on its own structures, on Cu, Ru, Mo and TiN, r²SCAN+rVV10 bound molecules more strongly by 0.42 eV on average (44%, in 38 cases), and atoms and radicals by 0.45 eV (12%, in 17). rev-vdW-DF2 did so by 21% and 13%. In 70 random cases, two searches that were at least as thorough as this one differed by over 0.05 eV in five (by up to 1.2 eV, or about 50%), and in a sixth only one of them found a minimum with the molecule whole. So a lower structure is missed in a few per cent or more. In 25 cases, 1.3 to 2 times the area moved the energy by 0.02 eV on average (1%), and 0.19 at most. On ten metallic faces two more held layers moved CO's and O's energies by 0.06 eV on average (2%), and by 0.13 at most.", "adsorption_energy_eV": {"r²SCAN+rVV10": -1.54, "rev-vdW-DF2": -1.39, "vdW-DF2": -1.07, "RPBE": -0.79}, "agreement": "The 4 functionals agree on the sign. They span 0.75 eV, or 49% of r²SCAN+rVV10's value.", "log10_of_the_desorption_rate_per_s": {"about": "Only an estimate, which takes the binding energy for the barrier. Its prefactor of 1e15 per second is assumed, and could be off by two or three powers of ten. Each 0.1 eV of error in the energy is about another, and r²SCAN+rVV10 mostly binds too strongly, so the true rate is probably higher, and may lie outside the range. A reaction may come first.", "150 °C": {"r²SCAN+rVV10": -3, "range_over_the_functionals": [-3, 6]}, "300 °C": {"r²SCAN+rVV10": 1, "range_over_the_functionals": [1, 8]}}, "in_r²SCAN+rVV10": {"geometry": {"about": "A bond here is a distance within 0.4 Å of the sum of two covalent radii, or 0.3 Å with H.", "binding": "Its N is bonded to 1 W of the surface.", "bonds_to_the_surface": {"adsorbate N (which had bonds to 1 C and 2 H) to surface W": {"ang": [2.27], "bond_index_ICOBI": [0.4]}}, "height_of_its_lowest_N_over_the_outermost_W_ang": 2.41, "its_most_changed_bonds_free_and_adsorbed_ang": {"C–N": [[1.462, 1.479]], "N–H": [[1.012, 1.018], [1.012, 1.017]], "C–H": [[1.098, 1.093], [1.09, 1.089], [1.09, 1.091]]}, "angles_free_and_adsorbed_deg": {"at its bonded N": [[106.2, 110.2, 110.2], [105.7, 109.6, 109.8]]}, "largest_move_in_the_slab_but_for_H_ang": {"W": 0.14}, "shortest_distance_to_its_periodic_images_ang": 8.11}, "parts_of_the_energy_eV": {"straining_the_slab": 0.14, "straining_the_adsorbate": 0.02, "joining_the_two_in_those_shapes": -1.7}, "rVV10's_term_within_the_whole_eV": -0.27, "bader_charges_e": {"net_on_the_adsorbate's_atoms": 0.05, "at_its_closest_bonds_before_and_after": {"adsorbate N (which had bonds to 1 C and 2 H)": [-1.03, -1.13], "surface W": [-0.06, 0.24]}}, "dipole_of_the_free_adsorbate_debye": 1.31, "work_function_clean_and_covered_eV": [4.99, 4.11], "d_band_centre_of_the_clean_site_from_the_fermi_level_eV": {"W": 0.0}, "structure": {"about": "In Å, from the slab's nearest atom, with z along the outward normal.", "cell_ang": [[10.951, 0.0, 0.0], [-3.65, 10.325, 0.0], [0.0, 0.0, 24.0]], "adsorbate": ["C 1.11 0.43 3.08", "N -0.03 -0.04 2.27", "H 0.92 0.29 4.15", "H 2.00 -0.14 2.80", "H 1.29 1.48 2.87", "H -0.87 0.49 2.52", "H -0.24 -1.01 2.50"], "nearest_atoms_of_the_slab": ["W 0.00 0.00 0.00", "W 2.75 0.00 -0.15", "W 1.83 2.59 -0.15", "W 0.90 -2.60 -0.16", "W -2.75 -0.01 -0.16", "W -0.91 2.59 -0.16", "W -1.84 -2.60 -0.15", "W 3.64 -2.58 -0.13", "W -3.65 2.57 -0.13", "W 5.47 0.00 -0.14"]}}, "as_the_other_functionals_relaxed_it": {"rev-vdW-DF2": {"lattice_longer_by_percent": 0.3, "bond_from_its_N_to_W_ang": 2.29}, "vdW-DF2": {"lattice_longer_by_percent": 2.7, "bond_from_its_N_to_W_ang": 2.38}, "RPBE": {"lattice_longer_by_percent": 1.1, "bond_from_its_N_to_W_ang": 2.34}}, "orbital_levels_from_the_vacuum_eV": {"about": "An empty level within 1.2 eV of the vacuum is left out.", "r²SCAN+rVV10": {"free_adsorbate": {"highest_filled": -5.67}}}, "runs_below": "They are those on the slab with its adsorbate, and any that ran out of memory. The references' had like inputs, and are left out with their warnings. The first steps were stopped after six on purpose, which the DFT code can call a failure.", "run_times": ["relaxations with a learned potential, and not DFT (71 atoms): 19 s on one shared H100.", "search for poses with the learned potential PET-MAD-S 1.6.0 and D3 (71 atoms): 412 s on 16 vCPUs (AMD EPYC).", "r²SCAN+rVV10 first steps from several poses in the DFT code, 3 runs (71 atoms): 1,196 to 1,817 s each on 8 vCPUs (AMD EPYC, Intel Xeon).", "run in the DFT code that needed more memory: 613 s on 8 vCPUs (AMD EPYC).", "r²SCAN+rVV10 single point (71 atoms): 409 s on 16 vCPUs (Intel Xeon).", "r²SCAN+rVV10 single point (71 atoms): 350 s on 8 vCPUs (AMD EPYC).", "rev-vdW-DF2 relaxation (71 atoms): 441 s on 8 vCPUs (AMD EPYC).", "rev-vdW-DF2 single point (71 atoms): 85 s on 8 vCPUs (AMD EPYC).", "vdW-DF2 relaxation (71 atoms): 561 s on 8 vCPUs (AMD EPYC).", "vdW-DF2 single point (71 atoms): 87 s on 8 vCPUs (AMD EPYC).", "RPBE relaxation (71 atoms): 259 s on 8 vCPUs (AMD EPYC).", "RPBE single point (71 atoms): 78 s on 8 vCPUs (AMD EPYC)."]}